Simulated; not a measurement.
{"formula": "La2Hf2O7", "space_group": "Cmc2_1", "property": "effective masses", "method": {"name": "r²SCAN without spin–orbit coupling or phonons, as the bare bands' conductivity masses, averaged over each edge's carriers at 300 K", "program": "The DFT code and BoltzTraP2 26.3.1", "known_error": "We have no test on bands as narrow as its holes', whose masses depend strongly on the functional, and whose real carriers often hop as small polarons, while in our tests the electrons' masses of 12 semiconductors were 8% off HSE06's."}, "notes": ["A carrier's mass is the harmonic mean over directions.", "The distance to the next band is the least at one k-point, among the states within 0.1 eV of the edge.", "The remaining notes are on the crystal's structure and ground state.", "The gap in r²SCAN is typically 20 to 30% too narrow, by our tests."], "values": {"electron_mass_mₑ": 1.9, "electron_masses_by_direction_mₑ": {"along a": 0.75, "along c": 6.5, "along b": 8.3}, "electron_density_of_states_mass_mₑ": 2.9, "effective_density_of_conduction_states_at_300_K_per_cm3": 1.2e+20, "conduction_bottom_at": "Γ", "distance_to_the_next_conduction_band_eV": 0.18, "hole_mass_mₑ": 4.9, "hole_masses_by_direction_mₑ": {"along c": 2.8, "along b": 6.7, "along a": 9.5}, "hole_density_of_states_mass_mₑ": 8.7, "effective_density_of_valence_states_at_300_K_per_cm3": 6.4e+20, "valence_top_at": "Γ", "distance_to_the_next_valence_band_eV": 0.0}, "structure": {"cell": {"a": 4.076, "b": 27.328, "c": 5.754}, "sites": [["La", "4a", 0, 0.0572, 0], ["La", "4a", 0, 0.215, 0.4316], ["Hf", "4a", 0, 0.3418, 0.4513], ["Hf", "4a", 0, 0.446, 0.9676], ["O", "4a", 0, 0.0426, 0.4453], ["O", "4a", 0, 0.1495, 0.9508], ["O", "4a", 0, 0.2842, 0.6791], ["O", "4a", 0, 0.2911, 0.1886], ["O", "4a", 0, 0.39, 0.7403], ["O", "4a", 0, 0.4104, 0.2729], ["O", "4a", 0, 0.4866, 0.6432]], "relaxed_in": "r²SCAN", "starting_structure": "a guess, made by putting other elements into another crystal's structure, and relaxing or resizing it with learned potentials"}, "ground_state": {"method": "r²SCAN", "program": "dft", "energy_above_hull_meV_per_atom": 64, "magnetic_order": "none"}, "notes_on_the_results": {"notes": ["The remaining notes are on the crystal's structure and ground state.", "The crystal lies 64 meV per atom above another structure of this formula, one from the Materials Project in space group Fd-3m."]}, "run_times": {"this_property": ["r²SCAN single point with band energies, 5 runs (22 atoms, 40 k-points): from 21 s (bands at 43 k-points) to 99 s (bands at 320 k-points) on 16 vCPUs (AMD EPYC), summing to 5.0 min.", "r²SCAN single point with band energies (22 atoms, 40 k-points, bands at 1 k-point): 25 s on 4 vCPUs (AMD EPYC).", "BoltzTraP2, band interpolation and Boltzmann transport (22 atoms, 11 bands, 484 irreducible k-points): 6 s on 4 vCPUs (Intel Xeon).", "Together these used 83 vCPU-minutes."]}}